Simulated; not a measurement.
{"series": "Displacing an atom X, bonded to 4 A, in crystals AX of the wurtzite structure, with the kick's direction fixed (about 3° off [1 0 −1 0], 59° from pointing at a bonded neighbour)", "what_changes": "the crystal", "about": "These values are gathered from the members' own records, and the series may have further members that aren't given here. A pair of members is compared in the methods that have both. The methods disagree on it if two put it in opposite orders, each by more than any stated margin, and it's otherwise too close to tell if one is within that margin. Signs are counted likewise. A percentage is null where the mean size is within the margin. Agreement between methods doesn't show that they're right.", "quantities": [{"quantity": "the threshold displacement energy for any lasting damage, in eV", "methods_and_checks": ["Molecular dynamics in r²SCAN, in VASP, from rest, in cells of about 140 to 200 atoms. The damage may be among any of the crystal's elements, and not only the struck one. In tetrahedral semiconductors this method passed its check against measurements. It sets r²SCAN's least threshold for a vacancy and an interstitial, over 10 to 16 directions, against one study's least threshold for each atom, as measured by irradiation with electrons: Si in Si, 10.4 against 12.9 eV (−19%, Loferski and Rappaport, Phys. Rev. 111, 432 (1958)); Ge in Ge, 9.52 against 14.5 eV (−34%, Loferski and Rappaport, Phys. Rev. 111, 432 (1958)); C in diamond, 31.1 against 35 eV (−11%, Phys. Rev. B 14, 3690 (1976)); C in SiC (3C), 18 against 21 eV (−14%, Limoge, C. R. Physique 9, 370 (2008)); As in GaAs, 10.4 against 10 eV (+4%, Barry et al., IEEE Trans. Nucl. Sci. 37, 1726 (1990)); P in InP, 10.4 against 8 eV (+30%, Massarani and Bourgoin, Phys. Rev. B 34, 2470 (1986)); Ga in GaN, 23.7 against 19 eV (+25%, IEEE Trans. Nucl. Sci. (2002)). The median error is 19%, against a pass mark of 25%. Of the 13 pairs whose measured values differ by a factor of 1.5 or more, 11 are in the right order, against a mark of 80%, and the error in their log ratios is 32% of those ratios' size, against a mark of 50%. Our rule for an empty site was changed after InP's first results had been seen. That is 7 of the 14 atoms that were planned, and the rest were left out for their cost and their little use in chips. Indium in InP wasn't among them, as its two measurements disagree (3 to 4 eV, and 6.7), but our 10.4 eV is at least 55% over both, and with 6.7 the pairs' order would just miss its mark. Our damage may be among any element and has to last only a picosecond or less, whereas a measurement is put down to one element, and sees only defects that last far longer."], "members": [{"member": "N in AlN", "r²SCAN": 15.0}, {"member": "N in GaN", "r²SCAN": 19.7}]}, {"quantity": "the threshold displacement energy for a vacancy and an interstitial, in eV", "methods_and_checks": ["Molecular dynamics in r²SCAN, in VASP, from rest, in cells of about 140 to 200 atoms. The damage may be among any of the crystal's elements, and not only the struck one. In tetrahedral semiconductors this method passed its check against measurements. It sets r²SCAN's least threshold for a vacancy and an interstitial, over 10 to 16 directions, against one study's least threshold for each atom, as measured by irradiation with electrons: Si in Si, 10.4 against 12.9 eV (−19%, Loferski and Rappaport, Phys. Rev. 111, 432 (1958)); Ge in Ge, 9.52 against 14.5 eV (−34%, Loferski and Rappaport, Phys. Rev. 111, 432 (1958)); C in diamond, 31.1 against 35 eV (−11%, Phys. Rev. B 14, 3690 (1976)); C in SiC (3C), 18 against 21 eV (−14%, Limoge, C. R. Physique 9, 370 (2008)); As in GaAs, 10.4 against 10 eV (+4%, Barry et al., IEEE Trans. Nucl. Sci. 37, 1726 (1990)); P in InP, 10.4 against 8 eV (+30%, Massarani and Bourgoin, Phys. Rev. B 34, 2470 (1986)); Ga in GaN, 23.7 against 19 eV (+25%, IEEE Trans. Nucl. Sci. (2002)). The median error is 19%, against a pass mark of 25%. Of the 13 pairs whose measured values differ by a factor of 1.5 or more, 11 are in the right order, against a mark of 80%, and the error in their log ratios is 32% of those ratios' size, against a mark of 50%. Our rule for an empty site was changed after InP's first results had been seen. That is 7 of the 14 atoms that were planned, and the rest were left out for their cost and their little use in chips. Indium in InP wasn't among them, as its two measurements disagree (3 to 4 eV, and 6.7), but our 10.4 eV is at least 55% over both, and with 6.7 the pairs' order would just miss its mark. Our damage may be among any element and has to last only a picosecond or less, whereas a measurement is put down to one element, and sees only defects that last far longer."], "members": [{"member": "N in AlN", "r²SCAN": 15.0}, {"member": "N in GaN", "r²SCAN": 19.7}]}, {"quantity": "the energy stored in the relaxed damage that the weakest damaging kick leaves, in eV", "methods_and_checks": ["Single points in VASP, without spin, on the damage that r²SCAN's molecular dynamics left, relaxed in r²SCAN. The members' damage may be of different kinds. These energies haven't been checked against measurements."], "members": [{"member": "N in AlN", "r²SCAN": 9.44, "PBEsol": 8.67, "RPBE": 9.01, "HSE06": 9.17}, {"member": "N in GaN", "r²SCAN": 8.15, "PBEsol": 7.4, "RPBE": 7.73, "HSE06": 8.02}], "agreement": {"margin": 0.2, "all methods": {"on_each_member's_sign": {"agree": 2, "disagree": 0}, "on_each_pair's_order": {"agree": 1, "disagree": 0}}, "PBEsol against r²SCAN": {"on_each_member's_sign": {"agree": 2, "disagree": 0}, "on_each_pair's_order": {"agree": 1, "disagree": 0}, "mean_difference": -0.76, "mean_absolute_difference_as_percent_of_the_mean_size": 8.6, "mean_absolute_difference_in_changes_between_members_as_percent_of_their_mean_size": 1.6}, "RPBE against r²SCAN": {"on_each_member's_sign": {"agree": 2, "disagree": 0}, "on_each_pair's_order": {"agree": 1, "disagree": 0}, "mean_difference": -0.425, "mean_absolute_difference_as_percent_of_the_mean_size": 4.8, "mean_absolute_difference_in_changes_between_members_as_percent_of_their_mean_size": 0.8}, "HSE06 against r²SCAN": {"on_each_member's_sign": {"agree": 2, "disagree": 0}, "on_each_pair's_order": {"agree": 1, "disagree": 0}, "mean_difference": -0.2, "mean_absolute_difference_as_percent_of_the_mean_size": 2.3, "mean_absolute_difference_in_changes_between_members_as_percent_of_their_mean_size": 10.9}}}]}